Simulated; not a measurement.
{"defect": "a vacancy of In", "place": "6.7 Å into the InP from interface 1, the (001) interface of In₀.₅Ga₀.₅As under InP", "stack": "In₀.₅Ga₀.₅As on InP(001)", "series": ["the In vacancy in a stack of In₀.₅Ga₀.₅As on InP(001), by its depth at interface 1, the (001) interface of In₀.₅Ga₀.₅As under InP"], "model": "The clean cell has 192 atoms and is 11.8 × 11.8 Å in the plane. It repeats 19 Å of In₀.₅Ga₀.₅As and 16 Å of InP, with no vacuum. The cell is a coherent (001) superlattice of 19 Å of In₀.₅Ga₀.₅As and 16 Å of InP, with InP's r²SCAN lattice constant in the plane (a = 5.907 Å). The In₀.₅Ga₀.₅As is stretched by 0.3%. An alloy is ordered, so that each site's four neighbours have their sublattice's mean composition, and its band edges differ somewhat from a random one's. Both interfaces have In–As bonds. It was built from the ideal lattices, and r²SCAN relaxed its atoms and its period.", "method": "Plane-wave PAW DFT in our DFT code, with waves that fade out about a cutoff of 510 eV and end at 561, the one k-point (¼, ¼, ¼) and 0.01 eV of Gaussian smearing. The meta-GGA r²SCAN and the screened hybrid HSE06 each relaxed all the atoms, at a fixed lattice. The learned potential PET-MAD, which knows no charge, relaxed 70 starts near this site and proposed 32 forms. Rough neutral single points, and then the relaxed states' orbitals, suggested which charges could be stable with the Fermi level between about -0.5 and 1.2 eV on HSE06's scale below. No charge past ±4 was tried, nor past ±2 in a cell that differs from the clean one only by an O atom or an added H. r²SCAN relaxed the likeliest forms, and some that were built by rule, with the charge +3, +2, +1, 0, −1, −2 or −3. In each charge that it held, it also relaxed any new form among the lowest two that another learned potential found from those forms and 32 or more distortions. That search had two rounds, whose starts and forms are counted together, repeats included. The second had more and other distortions, and handed up to twice as many forms to r²SCAN. HSE06 relaxed the lowest of them and further starts, with the charge +3, +2, +1, 0, −1, −2 or −3. Each charge's lowest state was then solved again, in every functional, with a free spin and a search for lower electronic states. A charge counts only if it stays at the defect. Its periodic images are removed by this study's own solution of Komsa and Pasquarello's model, with a Gaussian charge and a fitted dipole between layers of calculated permittivity, lined up at the far atoms. As a check, HSE06 relaxed each state again in a cell of twice the area, without that search. A layer's band edges are calculated apart, in the same functional on a k-mesh, and lined up by the potential at its inner atoms. They are the bulk material's, and lack a thin layer's confinement, though a monolayer's are those of the lone sheet. A crystal's have r²SCAN's shift from spin–orbit coupling, which nothing else has, and a glass's lie in the tails of its bands. No energy has vibrations or temperature.", "known_errors": "Against 10 measured levels of dangling bonds at Si and SiC under SiO₂, HSE06 was 0.58 eV off on average (28% of the gap). That failed our check, as it did no better between like cases than predicting no change. On Si its +1/0 levels were on average 0.31 eV too low (28%), and its 0/−1 levels 0.13 eV too high (12%). On SiC those of a C adatom over a second-layer C, which may not be the measured centre, were 2.01 eV too high (62%). Against 46 measured levels of main-group defects in bulk crystals, placed in the middle of such stacks' channels, HSE06 gave a value for 43, and was 0.13 eV off on average (7% of the gap). That missed our marks, but beat predicting no change between like cases. Against 24 measured levels of transition metals placed likewise, HSE06 was 0.18 eV off on average (13% of the gap). That passed our check. Against 7 measured valence offsets of heterojunctions, HSE06 was 0.12 eV off on average (23% of their size). That missed our marks, but beat predicting no change between like cases. HSE06's isotropic hyperfine couplings were a median of 22% from 9 measured ones. That missed our marks, but beat predicting no change between like cases. This stack's HSE06 barrier for holes from In₀.₅Ga₀.₅As into InP, as a mean over its interfaces, is 0.11 eV (33%) over the median of 3 laboratories' measurements. A 4×4 k-mesh moved r²SCAN's formation energies of seven defects by up to 0.03 eV (about 1%) in a stack on Si that is 12 Å wide, and a Si vacancy's by 0.18 eV (about 5%) in one of 11 Å. The search for forms had one round unless the method says two, and it can miss a lower one, above all in a glass. After one round, a harder search put some charge over 0.1 eV lower in r²SCAN in 18 of 70 random defects, by 0.55 eV on average (19% of those formation energies) and up to 1.3. After two, a third round did so in 8 of 50 others, by 0.47 eV on average (23% of those formation energies) and up to 1.0. A state with fewer than two unpaired electrons had our DFT code's light search for lower electronic states, and its standard one lowered none of 180 such states. In 139 defects, VASP's r²SCAN levels on the same structures differed by 0.02 eV on average (0.8% of the first layer's HSE06 gap).", "notes": ["In HSE06's charge +3, +2, +1, 0 and −1 a neighbouring P has moved into the vacant site and left its own, which makes another defect. So a level between such a charge and another joins two different defects.", "In charge 0 the atoms ended in different forms in HSE06 and r²SCAN, so part of their difference is one of structure.", "A cell of twice the area moves HSE06's energy of charge −1 by +0.18 eV, so the values aren't converged to better than that.", "At a level outside the gap of In₀.₅Ga₀.₅As, one of the two charges would in time give its carrier to those bands. It stays at the defect here, since this thin cell's gap is wider or its own atoms hold it."], "conventions": "Edges, levels and orbitals count from each functional's own valence edge of In₀.₅Ga₀.₅As, where that layer comes nearest to the defect. A formation energy has the Fermi level there, and exchanges atoms with tetragonal In. A solid element has its r²SCAN structure, a dense k-mesh, and no spin unless it's Cr, Mn, Fe, Co or Ni. A hybrid's energy for a metal is a doubtful zero, as the program often warned there of an unstable state, and its search lowered Co and Ni by 0.1 to 0.3 eV an atom. Atoms keep their numbers in the clean stack. The near atoms' places count from the defect's centre, with z across the layers. Each is at its periodic image nearest that, so a bond may cross the cell's edge. An IAO charge is an atom's charge in our DFT code's intrinsic atomic orbitals. A distortion includes any shift of whole layers against each other, which so small a cell can exaggerate.", "the_site_in_the_clean_stack_in_HSE06": {"atoms": [{"atom": "In144", "bonds_angstrom": ["P 2.556", "P 2.556", "P 2.558", "P 2.558"], "bond_angles_degrees": [109.2, 109.2, 109.5, 109.6, 109.6, 109.7], "iao_charge": 0.32}], "distances_between_its_neighbours_angstrom": [4.17, 4.17, 4.18, 4.18, 4.18, 4.18]}, "band_edges_eV": {"HSE06": {"In₀.₅Ga₀.₅As": {"valence": 0.0, "conduction": 0.51}, "InP": {"valence": -0.46, "conduction": 0.86}}, "HISS": {"In₀.₅Ga₀.₅As": {"valence": 0.0, "conduction": 0.83}, "InP": {"valence": -0.5, "conduction": 1.2}}, "TASK": {"In₀.₅Ga₀.₅As": {"valence": 0.0, "conduction": 0.82}, "InP": {"valence": -0.47, "conduction": 1.32}}, "r²SCAN": {"In₀.₅Ga₀.₅As": {"valence": 0.0, "conduction": 0.19}, "InP": {"valence": -0.42, "conduction": 0.58}}, "G₀W₀ from HSE06, in the bulk crystal, on HSE06's scale, with no like correction to the defect's levels": {"known_error": "G₀W₀'s edges aren't shown to be better than the hybrids'. It has no vertex terms or vibrations, its gap of Si is 1.41 eV, or 26% over the 1.12 measured at room temperature, and a start from r²SCAN made seven crystals' gaps 6 to 15% narrower.", "In₀.₅Ga₀.₅As": {"valence": -0.54, "conduction": 0.13}, "InP": {"valence": -1.03, "conduction": 0.44}}}, "lowest held charges as the Fermi level rises through the gap of In₀.₅Ga₀.₅As": {"HSE06": ["+1"], "HISS": ["+3", "+1", "−2", "−3"], "TASK": ["+1", "−3"], "r²SCAN": ["+1"]}, "charge_transition_levels": [{"charges": "+3/+2", "eV": {"HSE06": 0.22, "HISS": 0.4, "TASK": -0.01}, "against In₀.₅Ga₀.₅As": {"in the gap": ["HSE06", "HISS"], "under the valence edge": ["TASK"]}, "in_HSE06": {"both_charges_can_be_the_lowest": false, "mass_weighted_distortion_angstrom_root_u": 9.5, "from the edges of In₀.₅Ga₀.₅As, eV": {"over_valence": 0.22, "under_conduction": 0.3}, "from the edges of InP, eV": {"over_valence": 0.68, "under_conduction": 0.64}, "at the fixed atoms of charge +3": {"vertical_level_eV": 0.73, "relaxation_energy_eV": 0.51}, "eV in a cell of twice the area": 0.16}}, {"charges": "+3/+1", "eV": {"HSE06": -0.14, "HISS": 0.05, "TASK": -0.33, "r²SCAN": -0.38}, "against In₀.₅Ga₀.₅As": {"under the valence edge": ["HSE06", "TASK", "r²SCAN"], "in the gap": ["HISS"]}, "in_HSE06": {"both_charges_can_be_the_lowest": true, "mass_weighted_distortion_angstrom_root_u": 25.8, "note": "The two charges differ in their bonds, so the distortion and any relaxation energy include that rebonding, which may have a barrier.", "from the edges of In₀.₅Ga₀.₅As, eV": {"over_valence": -0.14, "under_conduction": 0.65}, "from the edges of InP, eV": {"over_valence": 0.33, "under_conduction": 1.0}, "eV in a cell of twice the area": -0.1}}, {"charges": "+2/+1", "eV": {"HSE06": -0.49, "HISS": -0.29, "TASK": -0.64}, "against In₀.₅Ga₀.₅As": {"under the valence edge": ["HSE06", "HISS", "TASK"]}, "in_HSE06": {"both_charges_can_be_the_lowest": false, "mass_weighted_distortion_angstrom_root_u": 25.1, "note": "The two charges differ in their bonds, so the distortion and any relaxation energy include that rebonding, which may have a barrier.", "from the edges of In₀.₅Ga₀.₅As, eV": {"over_valence": -0.49, "under_conduction": 1.01}, "from the edges of InP, eV": {"over_valence": -0.03, "under_conduction": 1.35}, "at the fixed atoms of charge +2": {"vertical_level_eV": 0.34, "relaxation_energy_eV": 0.83}, "eV in a cell of twice the area": -0.35}}, {"charges": "+1/0", "eV": {"HSE06": 0.84, "HISS": 1.05, "TASK": 0.69, "r²SCAN": 0.57}, "against In₀.₅Ga₀.₅As": {"over the conduction edge": ["HSE06", "HISS", "r²SCAN"], "in the gap": ["TASK"]}, "in_HSE06": {"both_charges_can_be_the_lowest": false, "mass_weighted_distortion_angstrom_root_u": 25.2, "note": "The two charges differ in their bonds, so the distortion and any relaxation energy include that rebonding, which may have a barrier.", "from the edges of In₀.₅Ga₀.₅As, eV": {"over_valence": 0.84, "under_conduction": -0.32}, "from the edges of InP, eV": {"over_valence": 1.3, "under_conduction": 0.02}, "at the fixed atoms of charge 0": {"vertical_level_eV": 0.37, "relaxation_energy_eV": 0.47}, "eV in a cell of twice the area": 0.74}}, {"charges": "+1/−3", "eV": {"HSE06": 0.61, "HISS": 0.74, "TASK": 0.45, "r²SCAN": 0.36}, "against In₀.₅Ga₀.₅As": {"over the conduction edge": ["HSE06", "r²SCAN"], "in the gap": ["HISS", "TASK"]}, "in_HSE06": {"both_charges_can_be_the_lowest": true, "mass_weighted_distortion_angstrom_root_u": 18.0, "note": "The two charges differ in their bonds, so the distortion and any relaxation energy include that rebonding, which may have a barrier.", "from the edges of In₀.₅Ga₀.₅As, eV": {"over_valence": 0.61, "under_conduction": -0.1}, "from the edges of InP, eV": {"over_valence": 1.07, "under_conduction": 0.25}, "eV in a cell of twice the area": 0.57}}, {"charges": "0/−1", "eV": {"HSE06": 0.78, "HISS": 1.0, "TASK": 0.76, "r²SCAN": 0.55}, "against In₀.₅Ga₀.₅As": {"over the conduction edge": ["HSE06", "HISS", "r²SCAN"], "in the gap": ["TASK"]}, "in_HSE06": {"both_charges_can_be_the_lowest": false, "from the edges of In₀.₅Ga₀.₅As, eV": {"over_valence": 0.78, "under_conduction": -0.27}, "from the edges of InP, eV": {"over_valence": 1.24, "under_conduction": 0.08}, "at the fixed atoms of charge 0": {"vertical_level_eV": 0.98, "relaxation_energy_eV": 0.2}, "at the fixed atoms of charge −1": {"vertical_level_eV": 0.56, "relaxation_energy_eV": 0.22}, "eV in a cell of twice the area": 0.91}}, {"charges": "−1/−2", "eV": {"HSE06": 0.35, "HISS": 0.19, "TASK": -0.07, "r²SCAN": 0.06}, "against In₀.₅Ga₀.₅As": {"in the gap": ["HSE06", "HISS", "r²SCAN"], "under the valence edge": ["TASK"]}, "in_HSE06": {"both_charges_can_be_the_lowest": false, "mass_weighted_distortion_angstrom_root_u": 23.8, "note": "The two charges differ in their bonds, so the distortion and any relaxation energy include that rebonding, which may have a barrier.", "from the edges of In₀.₅Ga₀.₅As, eV": {"over_valence": 0.35, "under_conduction": 0.17}, "from the edges of InP, eV": {"over_valence": 0.81, "under_conduction": 0.51}, "at the fixed atoms of charge −2": {"vertical_level_eV": -0.05, "relaxation_energy_eV": 0.4}, "eV in a cell of twice the area": 0.23}}, {"charges": "−2/−3", "eV": {"HSE06": 0.48, "HISS": 0.75, "TASK": 0.4, "r²SCAN": 0.28}, "against In₀.₅Ga₀.₅As": {"in the gap": ["HSE06", "HISS", "TASK"], "over the conduction edge": ["r²SCAN"]}, "in_HSE06": {"both_charges_can_be_the_lowest": false, "mass_weighted_distortion_angstrom_root_u": 4.7, "from the edges of In₀.₅Ga₀.₅As, eV": {"over_valence": 0.48, "under_conduction": 0.04}, "from the edges of InP, eV": {"over_valence": 0.94, "under_conduction": 0.38}, "at the fixed atoms of charge −2": {"vertical_level_eV": 0.88, "relaxation_energy_eV": 0.4}, "at the fixed atoms of charge −3": {"vertical_level_eV": 0.25, "relaxation_energy_eV": 0.22}, "eV in a cell of twice the area": 0.41}}], "U = E(q+1) + E(q−1) − 2E(q), in eV, by q": {"+2": {"HSE06": -0.71, "HISS": -0.69, "TASK": -0.63}, "+1": {"HSE06": 1.33, "HISS": 1.34, "TASK": 1.33}, "0": {"HSE06": -0.06, "HISS": -0.05, "TASK": 0.07, "r²SCAN": -0.02}, "−1": {"HSE06": -0.43, "HISS": -0.81, "TASK": -0.83, "r²SCAN": -0.49}, "−2": {"HSE06": 0.13, "HISS": 0.56, "TASK": 0.47, "r²SCAN": 0.22}}, "charge_states": [{"charge": "+3", "formation_energy_eV": {"HSE06": 3.32, "HISS": 3.45, "r²SCAN": 4.04}, "in_HSE06": {"net_spin_moment_mu_B": 0, "atoms": [{"atom": "P148", "bonds_angstrom": {"P136": 2.267, "In156": 2.618, "In140": 2.633, "In160": 2.645}, "bond_angles_degrees": [102.6, 104.8, 105.8, 112.0, 112.5, 117.7], "iao_charge": -0.19, "iao_charge_in_the_clean_stack": -0.32}, {"atom": "P152", "bonds_angstrom": {"P136": 2.266, "In159": 2.619, "In137": 2.631, "In154": 2.642}, "bond_angles_degrees": [102.6, 105.0, 105.8, 112.0, 112.3, 117.8], "iao_charge": -0.19, "iao_charge_in_the_clean_stack": -0.32}, {"atom": "P132", "bonds_angstrom": {"P136": 2.267, "In139": 2.602, "In124": 2.624, "In127": 2.635}, "bond_angles_degrees": [102.6, 106.2, 106.7, 111.6, 112.1, 116.6], "iao_charge": -0.18, "iao_charge_in_the_clean_stack": -0.32}, {"atom": "P136", "bonds_angstrom": {"P152": 2.266, "P132": 2.267, "P148": 2.267}, "bond_angles_degrees": [106.7, 106.7, 106.7], "iao_charge": 0.1, "iao_charge_in_the_clean_stack": -0.32}, {"atom": "In122", "bonds_angstrom": {"P120": 2.478, "P114": 2.479, "P130": 2.485}, "bond_angles_degrees": [117.3, 117.8, 119.1], "iao_charge": 0.43, "iao_charge_in_the_clean_stack": 0.31}, {"atom": "In128", "bonds_angstrom": {"P116": 2.485, "P119": 2.486, "P131": 2.494}, "bond_angles_degrees": [116.9, 118.2, 120.3], "iao_charge": 0.45, "iao_charge_in_the_clean_stack": 0.32}, {"atom": "In138", "bonds_angstrom": {"P146": 2.478, "P151": 2.479, "P129": 2.491}, "bond_angles_degrees": [117.5, 118.7, 118.7], "iao_charge": 0.43, "iao_charge_in_the_clean_stack": 0.32}], "distances_across_the_defect_angstrom": {"P152–P136": 2.27, "P132–P136": 2.27, "P148–P136": 2.27, "P152–P132": 3.64, "P148–P152": 3.64, "P148–P132": 3.64}, "new_bonds_angstrom": {"P132–P136": 2.27, "P136–P148": 2.27, "P136–P152": 2.27}, "broken_bonds_angstrom": {"In122–P136": 4.62, "In128–P136": 4.67, "P136–In138": 4.62}, "largest_move_of_a_host_atom_angstrom": {"within 5 Å": 2.58, "beyond": 0.11}, "localised_orbitals": [{"eV": 0.68, "spin": "both", "filling": 0.0, "share_on_the_near_atoms": 0.59, "largest_shares": {"In138": 0.14, "In122": 0.14, "In128": 0.14, "P136": 0.04}}, {"eV": 1.58, "spin": "both", "filling": 0.0, "share_on_the_near_atoms": 0.47, "largest_shares": {"P136": 0.1, "P148": 0.06, "P152": 0.05, "In140": 0.04}}], "included_correction_for_periodic_images_eV": 0.23, "near_atoms_angstrom": {"P136": [-0.01, 0.02, 0.02], "P132": [-1.35, 1.36, -1.21], "P148": [-1.37, -1.2, 1.37], "P152": [1.21, 1.37, 1.37], "In124": [-2.88, -0.02, -2.83], "In127": [0.02, 2.88, -2.87], "In140": [-2.9, -2.86, 0.02], "In137": [2.86, 2.9, 0.02], "In160": [0.0, -2.83, 2.94], "In154": [2.83, 0.0, 2.94], "In139": [-2.94, 2.94, 0.11], "In156": [-2.97, 0.1, 2.98], "In159": [-0.1, 2.98, 2.98], "In122": [3.27, 0.27, -3.23], "In138": [3.26, -3.25, 0.3], "In128": [-0.27, -3.27, -3.29], "P151": [1.42, -4.41, 1.49], "P146": [4.42, -1.42, 1.5], "P120": [1.45, 1.44, -4.43], "P131": [-1.48, -4.43, -1.43], "P116": [-1.48, -1.43, -4.44], "P130": [4.45, 1.5, -1.42], "P147": [-1.51, 4.49, 1.5], "P114": [4.47, -1.52, -4.45], "P129": [4.47, -4.46, -1.5], "P119": [1.54, -4.51, -4.45]}}, "change of HSE06's formation energy in a cell of twice the area, eV": 0.07, "higher_forms_without_the_electronic_search": {"r²SCAN": [{"eV_higher": 0.03, "net_spin_moment_mu_B": 0, "new_bonds_angstrom": {"P132–P148": 2.28, "P136–P148": 2.28, "P148–P152": 2.27}, "broken_bonds_angstrom": {"In140–P148": 4.62, "P148–In156": 4.62, "P148–In160": 4.63}}]}}, {"charge": "+2", "formation_energy_eV": {"HSE06": 3.54, "HISS": 3.85}, "in_HSE06": {"net_spin_moment_mu_B": 1, "atoms": [{"atom": "P148", "bonds_angstrom": {"P136": 2.265, "In156": 2.608, "In160": 2.638, "In140": 2.639}, "bond_angles_degrees": [102.4, 106.3, 106.4, 110.9, 112.3, 117.3], "iao_charge": -0.19, "iao_charge_in_the_clean_stack": -0.32}, {"atom": "P152", "bonds_angstrom": {"P136": 2.266, "In159": 2.61, "In154": 2.638, "In137": 2.641}, "bond_angles_degrees": [101.9, 106.0, 106.3, 111.6, 112.3, 117.5], "iao_charge": -0.19, "iao_charge_in_the_clean_stack": -0.32}, {"atom": "P132", "bonds_angstrom": {"P136": 2.262, "In139": 2.602, "In124": 2.626, "In127": 2.636}, "bond_angles_degrees": [102.9, 106.5, 107.4, 111.1, 111.2, 116.7], "iao_charge": -0.18, "iao_charge_in_the_clean_stack": -0.32}, {"atom": "P136", "bonds_angstrom": {"P132": 2.262, "P148": 2.265, "P152": 2.266}, "bond_angles_degrees": [106.8, 106.9, 107.5], "iao_charge": 0.11, "iao_charge_in_the_clean_stack": -0.32}, {"atom": "In122", "bonds_angstrom": {"P114": 2.534, "P130": 2.545, "P120": 2.565}, "bond_angles_degrees": [106.0, 107.6, 112.2], "iao_charge": 0.25, "iao_charge_in_the_clean_stack": 0.31}, {"atom": "In128", "bonds_angstrom": {"P119": 2.492, "P116": 2.495, "P131": 2.505}, "bond_angles_degrees": [114.3, 117.5, 119.6], "iao_charge": 0.41, "iao_charge_in_the_clean_stack": 0.32}, {"atom": "In138", "bonds_angstrom": {"P146": 2.522, "P129": 2.527, "P151": 2.552}, "bond_angles_degrees": [108.2, 110.5, 114.5], "iao_charge": 0.29, "iao_charge_in_the_clean_stack": 0.32}], "distances_across_the_defect_angstrom": {"P132–P136": 2.26, "P148–P136": 2.26, "P152–P136": 2.27, "P148–P132": 3.64, "P152–P132": 3.64, "P148–P152": 3.65}, "new_bonds_angstrom": {"P132–P136": 2.26, "P136–P148": 2.26, "P136–P152": 2.27}, "broken_bonds_angstrom": {"In122–P136": 4.22, "In128–P136": 4.6, "P136–In138": 4.29}, "largest_move_of_a_host_atom_angstrom": {"within 5 Å": 2.61, "beyond": 0.14}, "hirshfeld_spins": {"In122": 0.26, "In138": 0.2, "P114": 0.06, "In128": 0.05}, "hyperfine_couplings_MHz": [{"atom": "In122", "isotope": "In-115", "isotropic": 910.9, "principal_values": [832.0, 837.7, 1062.8]}, {"atom": "In138", "isotope": "In-115", "isotropic": 456.1, "principal_values": [396.9, 401.3, 570.1]}, {"atom": "P136", "isotope": "P-31", "isotropic": 329.1, "principal_values": [320.7, 322.5, 344.0]}, {"atom": "P114", "isotope": "P-31", "isotropic": 49.7, "principal_values": [26.3, 28.0, 94.9]}], "localised_orbitals": [{"eV": 0.3, "spin": "down", "filling": 0.0, "share_on_the_near_atoms": 0.56, "largest_shares": {"In122": 0.2, "In138": 0.18, "In128": 0.07, "P114": 0.05}}, {"eV": 0.97, "spin": "up", "filling": 0.0, "share_on_the_near_atoms": 0.47, "largest_shares": {"In122": 0.15, "In138": 0.12, "In128": 0.1, "P151": 0.04}}, {"eV": 1.29, "spin": "up", "filling": 0.0, "share_on_the_near_atoms": 0.45, "largest_shares": {"P136": 0.09, "P132": 0.07, "P148": 0.04, "P152": 0.04}}], "included_correction_for_periodic_images_eV": 0.11, "near_atoms_angstrom": {"P136": [-0.03, 0.04, 0.03], "P148": [-1.39, -1.19, 1.37], "P132": [-1.37, 1.37, -1.21], "P152": [1.2, 1.39, 1.37], "In124": [-2.89, -0.04, -2.82], "In160": [0.01, -2.83, 2.89], "In127": [0.05, 2.85, -2.87], "In154": [2.84, 0.01, 2.9], "In140": [-2.91, -2.85, 0.0], "In137": [2.88, 2.9, 0.0], "In122": [3.03, -0.14, -2.87], "In139": [-2.95, 2.98, 0.09], "In156": [-2.98, 0.11, 2.97], "In159": [-0.1, 3.0, 2.97], "In138": [3.07, -2.93, -0.07], "In128": [-0.18, -3.22, -3.22], "P151": [1.47, -4.31, 1.38], "P120": [1.51, 1.33, -4.32], "P146": [4.39, -1.41, 1.45], "P130": [4.4, 1.46, -1.45], "P116": [-1.47, -1.44, -4.41], "P131": [-1.48, -4.41, -1.44], "P147": [-1.51, 4.52, 1.49], "P114": [4.47, -1.53, -4.42], "P129": [4.47, -4.45, -1.52], "P119": [1.55, -4.52, -4.45]}}, "change of HSE06's formation energy in a cell of twice the area, eV": 0.01}, {"charge": "+1", "formation_energy_eV": {"HSE06": 3.05, "HISS": 3.56, "r²SCAN": 3.28}, "in_HSE06": {"net_spin_moment_mu_B": 0, "atoms": [{"atom": "P148", "bonds_angstrom": {"P152": 2.251, "P136": 2.266, "P132": 2.269}, "bond_angles_degrees": [107.1, 107.2, 108.0], "iao_charge": 0.11, "iao_charge_in_the_clean_stack": -0.32}, {"atom": "P152", "bonds_angstrom": {"P148": 2.251, "In137": 2.589, "In154": 2.634, "In159": 2.635}, "bond_angles_degrees": [102.9, 107.3, 108.1, 109.5, 110.8, 117.1], "iao_charge": -0.19, "iao_charge_in_the_clean_stack": -0.32}, {"atom": "P132", "bonds_angstrom": {"P148": 2.269, "In127": 2.602, "In124": 2.634, "In139": 2.649}, "bond_angles_degrees": [100.8, 107.2, 107.2, 110.9, 112.1, 117.2], "iao_charge": -0.19, "iao_charge_in_the_clean_stack": -0.32}, {"atom": "P136", "bonds_angstrom": {"P148": 2.266, "In122": 2.591, "In128": 2.639, "In138": 2.64}, "bond_angles_degrees": [102.5, 106.4, 107.9, 110.5, 112.2, 116.3], "iao_charge": -0.19, "iao_charge_in_the_clean_stack": -0.32}, {"atom": "In140", "bonds_angstrom": {"P149": 2.595, "P134": 2.608, "P131": 2.668, "In156": 3.144}, "bond_angles_degrees": [96.7, 99.1, 99.4, 101.1, 104.5, 150.0], "iao_charge": 0.18, "iao_charge_in_the_clean_stack": 0.32}, {"atom": "In156", "bonds_angstrom": {"P166": 2.583, "P150": 2.605, "P164": 2.655, "In140": 3.144}, "bond_angles_degrees": [96.8, 100.2, 100.2, 100.4, 105.4, 148.6], "iao_charge": 0.19, "iao_charge_in_the_clean_stack": 0.32}, {"atom": "In160", "bonds_angstrom": {"P163": 2.495, "P168": 2.505, "P151": 2.509}, "bond_angles_degrees": [112.0, 116.9, 117.4], "iao_charge": 0.39, "iao_charge_in_the_clean_stack": 0.32}], "distances_across_the_defect_angstrom": {"P148–P152": 2.25, "P148–P136": 2.27, "P148–P132": 2.27, "P152–P136": 3.63, "P152–P132": 3.64, "P132–P136": 3.67}, "new_bonds_angstrom": {"P132–P148": 2.27, "P136–P148": 2.27, "In140–In156": 3.14, "P148–P152": 2.25}, "broken_bonds_angstrom": {"In140–P148": 4.01, "P148–In156": 4.02, "P148–In160": 4.53}, "largest_move_of_a_host_atom_angstrom": {"within 5 Å": 2.64, "beyond": 0.2}, "included_correction_for_periodic_images_eV": 0.03, "near_atoms_angstrom": {"P148": [0.06, 0.06, -0.03], "P136": [1.4, -1.18, -1.36], "P132": [-1.19, 1.41, -1.36], "P152": [1.39, 1.39, 1.2], "In140": [-2.87, -2.64, 0.43], "In156": [-2.91, -0.41, 2.65], "In128": [-0.04, -2.83, -2.84], "In159": [-0.07, 2.82, 2.86], "In124": [-2.86, 0.01, -2.83], "In154": [2.89, -0.04, 2.83], "In138": [2.92, -2.84, 0.03], "In139": [-2.88, 2.9, 0.04], "In122": [2.99, 0.12, -2.94], "In137": [2.96, 3.0, -0.08], "In127": [0.09, 3.01, -2.96], "In160": [0.09, -3.18, 3.13], "P131": [-1.51, -4.2, -1.26], "P164": [-1.55, 1.24, 4.22], "P134": [-4.34, -1.46, -1.37], "P150": [-4.36, 1.4, 1.47], "P168": [1.44, -1.47, 4.38], "P151": [1.48, -4.41, 1.44], "P147": [-1.46, 4.43, 1.47], "P149": [-4.44, -4.42, 1.48], "P166": [-4.46, -1.52, 4.38], "P163": [-1.55, -4.52, 4.44]}}, "change of HSE06's formation energy in a cell of twice the area, eV": 0.15, "higher_forms_without_the_electronic_search": {"r²SCAN": [{"eV_higher": 0.16, "net_spin_moment_mu_B": 0, "new_bonds_angstrom": {"In124–In139": 3.07, "P132–P136": 2.26, "P132–P148": 2.27, "P132–P152": 2.27}, "broken_bonds_angstrom": {"In124–P132": 4.0, "In127–P132": 4.59, "P132–In139": 4.0}}, {"eV_higher": 0.2, "net_spin_moment_mu_B": 0, "new_bonds_angstrom": {"In128–In138": 3.1, "P132–P136": 2.26, "P136–P148": 2.28, "P136–P152": 2.26}, "broken_bonds_angstrom": {"In122–P136": 4.53, "In128–P136": 4.03, "P136–In138": 4.0}}, {"eV_higher": 0.8, "net_spin_moment_mu_B": 0, "new_bonds_angstrom": {"P132–P152": 2.26, "P136–P152": 2.25, "P148–P152": 2.24}, "broken_bonds_angstrom": {"In137–P152": 5.12, "P152–In154": 5.27, "P152–In159": 5.28}}]}}, {"charge": "0", "formation_energy_eV": {"HSE06": 3.89, "HISS": 4.61, "r²SCAN": 3.85}, "in_HSE06": {"net_spin_moment_mu_B": 1, "atoms": [{"atom": "P148", "bonds_angstrom": {"P132": 2.268, "In160": 2.591, "In156": 2.632, "In140": 2.661}, "bond_angles_degrees": [101.4, 107.1, 108.3, 110.1, 112.2, 116.7], "iao_charge": -0.2, "iao_charge_in_the_clean_stack": -0.32}, {"atom": "P152", "bonds_angstrom": {"P132": 2.267, "In154": 2.589, "In159": 2.631, "In137": 2.662}, "bond_angles_degrees": [101.5, 107.3, 108.3, 109.7, 112.3, 116.6], "iao_charge": -0.2, "iao_charge_in_the_clean_stack": -0.32}, {"atom": "P132", "bonds_angstrom": {"P136": 2.255, "P152": 2.267, "P148": 2.268}, "bond_angles_degrees": [107.0, 107.1, 108.6], "iao_charge": 0.11, "iao_charge_in_the_clean_stack": -0.32}, {"atom": "P136", "bonds_angstrom": {"P132": 2.255, "In138": 2.598, "In122": 2.633, "In128": 2.641}, "bond_angles_degrees": [103.2, 107.9, 108.4, 109.7, 109.9, 116.9], "iao_charge": -0.19, "iao_charge_in_the_clean_stack": -0.32}, {"atom": "In124", "bonds_angstrom": {"P134": 2.58, "P118": 2.584, "P116": 2.638, "In139": 3.125}, "bond_angles_degrees": [98.7, 99.3, 100.7, 104.9, 108.1, 142.3], "iao_charge": 0.19, "iao_charge_in_the_clean_stack": 0.31}, {"atom": "In127", "bonds_angstrom": {"P135": 2.581, "P115": 2.592, "P120": 2.635}, "bond_angles_degrees": [100.3, 104.3, 108.7], "iao_charge": 0.19, "iao_charge_in_the_clean_stack": 0.32}, {"atom": "In139", "bonds_angstrom": {"P133": 2.614, "P150": 2.694, "P147": 2.708, "In124": 3.125}, "bond_angles_degrees": [91.3, 95.4, 98.1, 99.2, 102.2, 157.3], "iao_charge": 0.17, "iao_charge_in_the_clean_stack": 0.32}], "distances_across_the_defect_angstrom": {"P132–P136": 2.25, "P152–P132": 2.27, "P148–P132": 2.27, "P152–P136": 3.64, "P148–P136": 3.64, "P148–P152": 3.68}, "new_bonds_angstrom": {"In124–In139": 3.13, "P132–P136": 2.25, "P132–P148": 2.27, "P132–P152": 2.27}, "broken_bonds_angstrom": {"In124–P132": 4.09, "In127–P132": 4.14, "P132–In139": 3.92}, "largest_move_of_a_host_atom_angstrom": {"within 5 Å": 2.65, "beyond": 0.22}, "hirshfeld_spins": {"In127": 0.23, "In124": 0.17, "In139": 0.07, "P135": 0.06}, "hyperfine_couplings_MHz": [{"atom": "In127", "isotope": "In-115", "isotropic": 2754.9, "principal_values": [2689.7, 2698.1, 2876.8]}, {"atom": "In124", "isotope": "In-115", "isotropic": 2037.3, "principal_values": [1988.0, 1998.8, 2125.3]}, {"atom": "In139", "isotope": "In-115", "isotropic": -441.8, "principal_values": [-471.3, -459.0, -395.1]}, {"atom": "P135", "isotope": "P-31", "isotropic": 211.0, "principal_values": [193.6, 197.6, 241.8]}], "localised_orbitals": [{"eV": 0.39, "spin": "up", "filling": 1.0, "share_on_the_near_atoms": 0.46, "largest_shares": {"In127": 0.19, "In124": 0.14, "In139": 0.07, "P135": 0.06}}, {"eV": 1.01, "spin": "down", "filling": 0.0, "share_on_the_near_atoms": 0.44, "largest_shares": {"In127": 0.18, "In124": 0.13, "In139": 0.07, "P135": 0.05}}], "included_correction_for_periodic_images_eV": 0.0, "near_atoms_angstrom": {"P132": [0.06, -0.06, 0.04], "P152": [1.42, 1.18, 1.36], "P148": [-1.19, -1.42, 1.36], "P136": [1.39, -1.39, -1.21], "In139": [-2.71, 2.64, -0.6], "In159": [-0.02, 2.84, 2.81], "In156": [-2.85, 0.01, 2.81], "In124": [-2.98, 0.31, -2.66], "In122": [2.85, 0.08, -2.83], "In128": [-0.08, -2.84, -2.86], "In127": [-0.27, 2.98, -2.74], "In137": [2.92, 2.87, -0.05], "In140": [-2.88, -2.92, -0.04], "In154": [3.01, -0.12, 2.94], "In160": [0.11, -3.02, 2.94], "In138": [2.99, -2.99, 0.08], "P147": [-1.5, 4.21, 1.25], "P150": [-4.25, 1.49, 1.29], "P116": [-1.56, -1.26, -4.23], "P120": [1.32, 1.54, -4.26], "P135": [1.47, 4.4, -1.47], "P134": [-4.41, -1.47, -1.47], "P133": [-4.41, 4.4, -1.51], "P118": [-4.47, 1.51, -4.4], "P115": [-1.53, 4.51, -4.41]}}, "change of HSE06's formation energy in a cell of twice the area, eV": 0.06, "higher_forms_without_the_electronic_search": {"r²SCAN": [{"eV_higher": 0.77, "net_spin_moment_mu_B": 1, "new_bonds_angstrom": {"P132–P152": 2.26, "P136–P152": 2.26, "In137–In154": 3.18, "P148–P152": 2.24}, "broken_bonds_angstrom": {"In137–P152": 5.15, "P152–In154": 5.02, "P152–In159": 5.2}}, {"eV_higher": 0.91, "net_spin_moment_mu_B": 3}]}}, {"charge": "−1", "formation_energy_eV": {"HSE06": 4.67, "HISS": 5.6, "r²SCAN": 4.4}, "in_HSE06": {"net_spin_moment_mu_B": 0, "atoms": [{"atom": "P148", "bonds_angstrom": {"P132": 2.272, "In160": 2.589, "In156": 2.635, "In140": 2.675}, "bond_angles_degrees": [101.5, 107.0, 108.7, 109.6, 112.5, 116.4], "iao_charge": -0.2, "iao_charge_in_the_clean_stack": -0.32}, {"atom": "P152", "bonds_angstrom": {"P132": 2.272, "In154": 2.587, "In159": 2.636, "In137": 2.677}, "bond_angles_degrees": [101.5, 107.0, 108.6, 109.5, 112.6, 116.5], "iao_charge": -0.2, "iao_charge_in_the_clean_stack": -0.32}, {"atom": "P132", "bonds_angstrom": {"P136": 2.257, "P148": 2.272, "P152": 2.272}, "bond_angles_degrees": [106.9, 106.9, 108.9], "iao_charge": 0.12, "iao_charge_in_the_clean_stack": -0.32}, {"atom": "P136", "bonds_angstrom": {"P132": 2.257, "In138": 2.604, "In122": 2.639, "In128": 2.648}, "bond_angles_degrees": [103.4, 108.0, 108.5, 109.4, 109.8, 117.0], "iao_charge": -0.19, "iao_charge_in_the_clean_stack": -0.32}, {"atom": "In124", "bonds_angstrom": {"P134": 2.569, "P118": 2.622, "P116": 2.674, "In139": 2.945}, "bond_angles_degrees": [97.3, 99.0, 99.0, 108.5, 111.8, 138.1], "iao_charge": 0.12, "iao_charge_in_the_clean_stack": 0.31}, {"atom": "In127", "bonds_angstrom": {"P135": 2.578, "P115": 2.637, "P120": 2.689, "In139": 2.971}, "bond_angles_degrees": [98.6, 98.7, 99.5, 108.5, 110.7, 138.2], "iao_charge": 0.12, "iao_charge_in_the_clean_stack": 0.32}, {"atom": "In139", "bonds_angstrom": {"P133": 2.645, "P147": 2.806, "P150": 2.809, "In124": 2.945, "In127": 2.971}, "iao_charge": 0.12, "iao_charge_in_the_clean_stack": 0.32}], "distances_across_the_defect_angstrom": {"P132–P136": 2.26, "P148–P132": 2.27, "P152–P132": 2.27, "P148–P136": 3.64, "P152–P136": 3.64, "P148–P152": 3.7}, "new_bonds_angstrom": {"In124–In139": 2.95, "In127–In139": 2.97, "P132–P136": 2.26, "P132–P148": 2.27, "P132–P152": 2.27}, "broken_bonds_angstrom": {"In124–P132": 4.05, "In127–P132": 4.07, "P132–In139": 3.82}, "largest_move_of_a_host_atom_angstrom": {"within 5 Å": 2.64, "beyond": 0.24}, "localised_orbitals": [{"eV": 0.6, "spin": "both", "filling": 1.0, "share_on_the_near_atoms": 0.47, "largest_shares": {"In127": 0.16, "In124": 0.15, "In139": 0.09, "P134": 0.05}}], "included_correction_for_periodic_images_eV": -0.01, "near_atoms_angstrom": {"P132": [0.06, -0.06, 0.03], "P152": [1.42, 1.19, 1.35], "P148": [-1.19, -1.42, 1.35], "P136": [1.39, -1.39, -1.21], "In139": [-2.59, 2.57, -0.77], "In124": [-3.03, 0.28, -2.57], "In159": [-0.03, 2.85, 2.79], "In156": [-2.86, 0.03, 2.79], "In127": [-0.29, 3.02, -2.61], "In122": [2.84, 0.09, -2.83], "In128": [-0.09, -2.84, -2.87], "In137": [2.94, 2.89, -0.06], "In140": [-2.89, -2.94, -0.06], "In154": [3.0, -0.11, 2.93], "In160": [0.1, -3.01, 2.93], "In138": [2.99, -2.99, 0.07], "P147": [-1.52, 4.2, 1.25], "P150": [-4.21, 1.52, 1.26], "P116": [-1.59, -1.26, -4.21], "P120": [1.3, 1.57, -4.22], "P135": [1.53, 4.45, -1.46], "P134": [-4.46, -1.54, -1.46], "P133": [-4.38, 4.37, -1.53], "P118": [-4.47, 1.47, -4.41], "P115": [-1.51, 4.51, -4.41]}}, "change of HSE06's formation energy in a cell of twice the area, eV": 0.18, "higher_forms_without_the_electronic_search": {"HSE06": [{"eV_higher": 0.18, "net_spin_moment_mu_B": 2}], "r²SCAN": [{"eV_higher": 0.07, "net_spin_moment_mu_B": 2}, {"eV_higher": 0.11, "net_spin_moment_mu_B": 0, "new_bonds_angstrom": {"P132–P152": 2.28, "P136–P152": 2.28, "In137–In154": 2.99, "P148–P152": 2.27, "In154–In159": 2.98}, "broken_bonds_angstrom": {"In137–P152": 3.94, "P152–In154": 3.71, "P152–In159": 4.04}}, {"eV_higher": 0.21, "net_spin_moment_mu_B": 0}, {"eV_higher": 0.44, "net_spin_moment_mu_B": 0, "new_bonds_angstrom": {"P136–P148": 2.35}, "broken_bonds_angstrom": {"P148–In156": 3.95}}]}}, {"charge": "−2", "formation_energy_eV": {"HSE06": 5.01, "HISS": 5.79, "r²SCAN": 4.46}, "in_HSE06": {"net_spin_moment_mu_B": 1, "atoms": [{"atom": "P148", "bonds_angstrom": {"In156": 2.514, "In140": 2.518, "In160": 2.524}, "bond_angles_degrees": [101.0, 102.4, 102.4], "iao_charge": -0.35, "iao_charge_in_the_clean_stack": -0.32}, {"atom": "P152", "bonds_angstrom": {"In159": 2.515, "In137": 2.518, "In154": 2.523}, "bond_angles_degrees": [101.0, 102.4, 102.4], "iao_charge": -0.35, "iao_charge_in_the_clean_stack": -0.32}, {"atom": "P132", "bonds_angstrom": {"In124": 2.541, "In127": 2.547, "In139": 2.558}, "bond_angles_degrees": [112.5, 113.4, 113.6], "iao_charge": -0.16, "iao_charge_in_the_clean_stack": -0.32}, {"atom": "P136", "bonds_angstrom": {"In122": 2.505, "In128": 2.508, "In138": 2.528}, "bond_angles_degrees": [101.8, 102.5, 104.5], "iao_charge": -0.35, "iao_charge_in_the_clean_stack": -0.32}], "distances_across_the_defect_angstrom": {"P148–P152": 3.67, "P148–P136": 3.71, "P152–P136": 3.72, "P152–P132": 4.0, "P148–P132": 4.01, "P132–P136": 4.07}, "largest_move_of_a_host_atom_angstrom": {"within 5 Å": 0.32, "beyond": 0.06}, "hirshfeld_spins": {"P132": 0.65}, "hyperfine_couplings_MHz": [{"atom": "P132", "isotope": "P-31", "isotropic": 293.9, "principal_values": [52.8, 53.7, 775.2]}, {"atom": "In139", "isotope": "In-115", "isotropic": -107.1, "principal_values": [-112.4, -108.6, -100.4]}, {"atom": "P136", "isotope": "P-31", "isotropic": 55.0, "principal_values": [41.5, 41.8, 81.5]}, {"atom": "P133", "isotope": "P-31", "isotropic": 29.3, "principal_values": [8.2, 8.9, 70.9]}], "localised_orbitals": [{"eV": -0.18, "spin": "up", "filling": 1.0, "share_on_the_near_atoms": 0.48, "largest_shares": {"P152": 0.21, "P148": 0.12}}, {"eV": -0.17, "spin": "down", "filling": 1.0, "share_on_the_near_atoms": 0.55, "largest_shares": {"P148": 0.2, "P152": 0.18, "In140": 0.03, "In137": 0.03}}, {"eV": -0.03, "spin": "up", "filling": 1.0, "share_on_the_near_atoms": 0.48, "largest_shares": {"P136": 0.22, "P148": 0.06, "P152": 0.06, "P114": 0.04}}, {"eV": -0.01, "spin": "down", "filling": 1.0, "share_on_the_near_atoms": 0.54, "largest_shares": {"P136": 0.23, "P148": 0.08, "P152": 0.08, "P114": 0.04}}, {"eV": 0.91, "spin": "down", "filling": 0.0, "share_on_the_near_atoms": 0.74, "largest_shares": {"P132": 0.55}}], "included_correction_for_periodic_images_eV": 0.12, "near_atoms_angstrom": {"P152": [1.27, 1.32, 1.29], "P148": [-1.32, -1.28, 1.29], "P136": [1.3, -1.32, -1.33], "P132": [-1.55, 1.57, -1.53], "In154": [2.84, 0.08, 2.83], "In160": [-0.09, -2.85, 2.83], "In138": [2.86, -2.86, -0.06], "In122": [2.9, -0.1, -2.82], "In137": [2.87, 2.87, 0.11], "In156": [-2.88, -0.09, 2.87], "In159": [0.08, 2.88, 2.87], "In140": [-2.87, -2.88, 0.11], "In128": [0.1, -2.9, -2.86], "In124": [-2.95, -0.06, -2.9], "In127": [0.05, 2.96, -2.94], "In139": [-2.96, 2.96, 0.08], "P147": [-1.46, 4.44, 1.5]}}, "change of HSE06's formation energy in a cell of twice the area, eV": 0.06, "higher_forms_without_the_electronic_search": {"r²SCAN": [{"eV_higher": 0.14, "net_spin_moment_mu_B": 1}, {"eV_higher": 1.17, "net_spin_moment_mu_B": 1, "new_bonds_angstrom": {"P132–P152": 2.3, "P136–P152": 2.33, "In137–In154": 2.98, "P148–P152": 2.27, "In154–In159": 2.99}, "broken_bonds_angstrom": {"In137–P152": 4.0, "P152–In154": 3.7, "P152–In159": 4.04}}]}}, {"charge": "−3", "formation_energy_eV": {"HSE06": 5.49, "HISS": 6.54, "r²SCAN": 4.74}, "in_HSE06": {"net_spin_moment_mu_B": 0, "atoms": [{"atom": "P148", "bonds_angstrom": {"In156": 2.511, "In160": 2.513, "In140": 2.523}, "bond_angles_degrees": [101.7, 101.8, 103.7], "iao_charge": -0.34, "iao_charge_in_the_clean_stack": -0.32}, {"atom": "P152", "bonds_angstrom": {"In154": 2.511, "In159": 2.512, "In137": 2.523}, "bond_angles_degrees": [101.7, 101.8, 103.7], "iao_charge": -0.34, "iao_charge_in_the_clean_stack": -0.32}, {"atom": "P132", "bonds_angstrom": {"In124": 2.504, "In127": 2.509, "In139": 2.512}, "bond_angles_degrees": [102.5, 103.2, 103.8], "iao_charge": -0.34, "iao_charge_in_the_clean_stack": -0.32}, {"atom": "P136", "bonds_angstrom": {"In122": 2.505, "In128": 2.508, "In138": 2.512}, "bond_angles_degrees": [102.4, 103.2, 103.8], "iao_charge": -0.34, "iao_charge_in_the_clean_stack": -0.32}], "distances_across_the_defect_angstrom": {"P148–P152": 3.67, "P148–P136": 3.69, "P152–P132": 3.69, "P148–P132": 3.7, "P152–P136": 3.7, "P132–P136": 3.77}, "largest_move_of_a_host_atom_angstrom": {"within 5 Å": 0.31, "beyond": 0.08}, "localised_orbitals": [{"eV": 0.03, "spin": "both", "filling": 1.0, "share_on_the_near_atoms": 0.61, "largest_shares": {"P148": 0.22, "P152": 0.2, "In140": 0.04, "In137": 0.03}}, {"eV": 0.17, "spin": "both", "filling": 1.0, "share_on_the_near_atoms": 0.59, "largest_shares": {"P152": 0.12, "P148": 0.11, "P132": 0.11, "P136": 0.11}}, {"eV": 0.31, "spin": "both", "filling": 1.0, "share_on_the_near_atoms": 0.56, "largest_shares": {"P132": 0.19, "P136": 0.19, "P129": 0.05, "P133": 0.05}}], "included_correction_for_periodic_images_eV": 0.28, "near_atoms_angstrom": {"P148": [-1.3, -1.3, 1.3], "P152": [1.3, 1.3, 1.3], "P132": [-1.32, 1.34, -1.29], "P136": [1.32, -1.34, -1.29], "In122": [2.88, -0.09, -2.81], "In124": [-2.88, 0.09, -2.81], "In160": [-0.08, -2.87, 2.83], "In156": [-2.87, -0.08, 2.83], "In154": [2.87, 0.08, 2.83], "In159": [0.08, 2.87, 2.83], "In137": [2.86, 2.86, 0.09], "In140": [-2.86, -2.86, 0.09], "In127": [-0.09, 2.88, -2.84], "In128": [0.09, -2.88, -2.84], "In139": [-2.89, 2.89, -0.08], "In138": [2.88, -2.89, -0.08], "P147": [-1.48, 4.41, 1.47]}}, "change of HSE06's formation energy in a cell of twice the area, eV": 0.0}], "to_add_to_HSE06's_formation_energies_eV": {"with In from InP that is in equilibrium with the element P": -0.67}, "charges_tried_and_not_held": {"r²SCAN": {"+2": "a hole lay in the stack's own filled states, wholly or in part"}}, "agreement_of_the_functionals": {"formation_energies_of_one_sign": "7 of 7"}, "run_times": ["r²SCAN relaxation in our DFT code, 26 runs (191 to 192 atoms): 85 to 942 s each on 16 vCPUs (AMD EPYC, AMD EPYC 9755, Intel Xeon, Intel Xeon 6975P-C).", "search of the defect's forms with the learned potential PET-MAD, 2 runs (191 atoms): 155 to 194 s each on 16 vCPUs (AMD EPYC, Intel Xeon).", "r²SCAN single point with a search for lower states in our DFT code, 6 runs (191 to 192 atoms): 127 to 487 s each on 32 vCPUs (AMD EPYC, AMD EPYC 9755).", "r²SCAN rough single points on the proposed forms in our DFT code, 8 runs (191 atoms): 152 to 620 s each on 16 vCPUs (AMD EPYC, Intel Xeon).", "r²SCAN relaxation in our DFT code, 20 runs (191 atoms): 149 to 1,192 s each on 32 vCPUs (AMD EPYC, AMD EPYC 9755, Intel Xeon).", "relaxations with a learned potential, and not DFT, 11 runs (191 atoms): 2 to 12 s each on one shared H100.", "r²SCAN single point with a search for lower states in our DFT code, 2 runs (191 atoms): 16 to 18 s each on one H100.", "HSE06 relaxation in our DFT code (192 atoms): 293 s on 32 vCPUs (AMD EPYC).", "HSE06 single point with a search for lower states in our DFT code (192 atoms): 58 s on one H200.", "HSE06 relaxation in our DFT code, 18 runs (191 to 384 atoms): 19 to 160 s each on one H100.", "HSE06 single point with a search for lower states in our DFT code, 15 runs (191 atoms): 58 to 139 s each on one H100.", "HISS single point with a search for lower states in our DFT code, 8 runs (191 to 192 atoms): 72 to 92 s each on one H100.", "TASK single point with a search for lower states in our DFT code, 7 runs (191 atoms): 16 to 22 s each on one H100.", "TASK single point with a search for lower states in our DFT code (192 atoms): 143 s on 32 vCPUs (AMD EPYC).", "r²SCAN relaxation in our DFT code (192 atoms): 13 s on one H100."]}